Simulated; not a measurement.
{"formula": "Pt4Cu3Sn", "space_group": "I4/mmm", "property": "relaxed structure and formation energy", "method": {"name": "r²SCAN", "program": "our DFT code", "known_error": "On alloys and other crystals with few anions or none in our tests, it missed measured formation enthalpies by 0.05 eV per atom and volumes by 1.5% on average. Its competing phases and elements may have used any of our builds. Put on one zero, their energies agreed within 0.13 meV per atom in nine of ten, but about one magnetic run in fifty ended in another state."}, "notes": ["A learned potential took the relaxation's first steps, and DFT finished it. No distortion of lower symmetry was looked for, except any that an order of spins or orbitals brings, so the crystal may be unstable against one.", "The values with spin–orbit coupling rest on a further run, with no atom moved. All the others leave it out. In our tests on six compounds, our DFT code and VASP differed by 0.01 eV per atom on average in the coupling's effect on the formation energy.", "The hull is built from a list of measured and predicted phases of these elements, in the same method. Most of those were relaxed by a learned potential and then loosely by DFT, which in a few left the potential's cell as it was.", "In our tests the cohesive energies of 22 transition metals missed by 0.4 eV per atom on average, and a compound carries its elements' errors in proportion.", "The states at the Fermi level are averaged over about 0.1 eV.", "A label such as Cu1 counts that element's sites, in the structure's order.", "The formation energy is relative to fcc Pt, fcc Cu and grey Sn.", "Our list of phases has no other structure of this formula, so none was compared.", "r²SCAN puts grey tin, the reference for Sn, about 0.1 eV per atom too far below white tin, the metal (against the real difference in Mehl et al., arXiv:2010.07168). So a metal's formation energy can be about 0.1 eV too high for each Sn atom, as our fit to measured intermetallics also finds, with a wide scatter. That changes its energy above the hull only where elemental Sn is a competing phase."], "values": {"formation_energy_eV_per_atom": -0.301, "energy_above_hull_meV_per_atom": 0, "cohesive_energy_eV_per_atom": 5.01, "band_gap_eV": 0.0, "states_at_fermi_level_per_eV_per_atom": 0.34, "unenhanced_sommerfeld_coefficient_mJ_per_K2_per_mol_of_atoms": 0.81, "density_g_per_cm3": 15.7, "volume_Å3_per_atom": 14.41, "magnetic_order": "none", "formation_energy_with_spin_orbit_eV_per_atom": -0.275, "band_gap_with_spin_orbit_eV": 0.0, "states_at_fermi_level_with_spin_orbit_per_eV_per_atom": 0.36, "dimensions_of_bonding": 3, "is_polar": false, "nearest_neighbours_Å": {"Pt–Cu": 2.62, "Pt–Sn": 2.74}, "neighbours": {"Pt": "6 Cu (2 at 2.62, 2 at 2.64 and 2 at 2.74 Å), 2 Sn at 2.74 Å and 4 Pt at 2.85 Å [cuboctahedron]", "Cu1": "8 Pt at 2.74 Å and 4 Sn at 2.85 Å [cuboctahedron]", "Cu2": "8 Pt (4 at 2.62 and 4 at 2.64 Å) and 4 Cu at 2.85 Å [cuboctahedron]", "Sn": "8 Pt at 2.74 Å and 4 Cu at 2.85 Å [cuboctahedron]"}, "lowest_mixture_of_other_formulas": [{"formula": "Pt6Cu5Sn", "space_group": "Immm", "share_of_atoms": 0.9, "formation_energy_eV_per_atom": -0.258, "structure_is_from": "Alexandria"}, {"formula": "PtSn", "space_group": "P6_3/mmc", "share_of_atoms": 0.1, "formation_energy_eV_per_atom": -0.607, "structure_is_from": "the Materials Project"}], "energy_above_that_mixture_meV_per_atom": -8}, "structure": {"cell": {"a": 4.028, "c": 14.208}, "sites": [["Pt", "8g", 0, 0.5, 0.1305], ["Cu", "2a", 0, 0, 0], ["Cu", "4e", 0, 0, 0.2488], ["Sn", "2b", 0, 0, 0.5]], "relaxed_in": "r²SCAN", "before_relaxation": {"source": "a calculated one from the Alexandria database", "space_group": "I4/mmm", "cell": {"a": 4.068, "c": 14.387}, "sites": [["Pt", "8g", 0, 0.5, 0.1303], ["Cu", "2a", 0, 0, 0], ["Cu", "4e", 0, 0, 0.2487], ["Sn", "2b", 0, 0, 0.5]]}}, "notes_on_the_results": {"notes": ["The relaxed crystal is itself among the listed phases, one from Alexandria.", "No lower state came from starting with parallel spins."]}, "run_times": {"relaxation_and_ground_state": ["The learned potential PET-MAD, first guess at the structure, which DFT may not use (8 atoms): 13 s on 4 vCPUs (AMD EPYC).", "Our DFT code, r²SCAN single point, 5 runs (8 atoms): from 4 s (288 k-points, light settings) to 11 s (288 k-points, spin-polarised, light settings) on 4 vCPUs (Intel Xeon 6975P-C), summing to 40 s.", "Our DFT code, r²SCAN relaxation (8 atoms, 400 k-points, 6 steps): 25 s on 4 vCPUs (Intel Xeon Platinum 8488C).", "Our DFT code, r²SCAN single point with band energies (8 atoms, 400 k-points, bands at 172 k-points): 19 s on 4 vCPUs (AMD EPYC).", "Our DFT code, r²SCAN single point with density of states (8 atoms, 147 k-points, 1,176-point k-mesh for the density of states): 9 s on 4 vCPUs (AMD EPYC 9R45).", "Our DFT code, r²SCAN+SOC single point with density of states (8 atoms, 147 k-points, 1,176-point k-mesh for the density of states): 54 s on 4 vCPUs (Intel Xeon 6975P-C).", "Together these used 11 vCPU-minutes."]}}